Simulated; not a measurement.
{"formula": "Y2Cu2O5", "space_group": "Pnma", "property": "electric field gradients and quadrupole couplings", "method": {"name": "r²SCAN", "program": "dft", "known_error": "In our tests on 74 crystals, none a known magnet or with a U, 83 quadrupole couplings lay typically 10% from the measured ones, but small ones can be far off, and in four salts with nearly degenerate d orbitals Fe's Mössbauer splittings were mostly 1.6 to 3 times too large."}, "notes": ["The gradients are for atoms at rest. Vzz is the tensor's principal value of largest size. A coupling is the size of eQVzz/h, for the isotope's tabulated quadrupole moment Q (Stone, IAEA, INDC(NDS)-0833, 2021). A site's number counts its element's sites in the structure's order.", "The gradients are those of the magnetic state, whose order, uneven filling of the orbitals or slight distortion can give a site a gradient or an asymmetry that the structure's symmetry forbids. Where it makes a site's atoms differ, the largest is given. An NQR line leaves out the hyperfine field of that order, which would split it.", "The remaining notes are on the crystal's structure and ground state.", "A real form can lie above another if it is made at high pressure or temperature. DFT can also misrank two forms, as r²SCAN puts rutile above anatase, and hcp Co above bcc.", "r²SCAN can choose the wrong magnetic order, or give one to a crystal that really has none."], "caution": "The crystal's structure or ground state is in some doubt; see the notes after the results.", "structure": {"cell": {"a": 6.199, "b": 11.182, "c": 7.133}, "sites": [["Y", "8d", 0.2483, 0.0223, 0.1201], ["Cu", "4c", 0.4095, 0.25, 0.8811], ["Cu", "4c", 0.4301, 0.25, 0.352], ["O", "4c", 0.2509, 0.25, 0.1175], ["O", "8d", 0.0684, 0.5874, 0.3568], ["O", "8d", 0.0982, 0.588, 0.8882]], "relaxed_in": "r²SCAN", "starting_structure": "a measured one from the Crystallography Open Database"}, "values": {"sites": {"Y": {"Vzz_1e21_V_per_m2": 8.54, "asymmetry": 0.51}, "Cu1": {"Vzz_1e21_V_per_m2": 7.99, "asymmetry": 0.27, "Vzz_axis": "towards a neighbouring O", "isotope": "63Cu", "quadrupole_coupling_size_MHz": 42.5, "highest_NQR_line_MHz": 21.5}, "Cu2": {"Vzz_1e21_V_per_m2": -6.88, "asymmetry": 0.37, "Vzz_axis": "at 80° to its shortest bond (to O)", "isotope": "63Cu", "quadrupole_coupling_size_MHz": 36.6, "highest_NQR_line_MHz": 18.7}, "O1": {"Vzz_1e21_V_per_m2": -9.35, "asymmetry": 0.59, "isotope": "17O", "quadrupole_coupling_size_MHz": 5.78, "highest_NQR_line_MHz": 1.64}, "O2": {"Vzz_1e21_V_per_m2": 5.22, "asymmetry": 0.22, "isotope": "17O", "quadrupole_coupling_size_MHz": 3.23, "highest_NQR_line_MHz": 0.961}, "O3": {"Vzz_1e21_V_per_m2": 5.31, "asymmetry": 0.43, "isotope": "17O", "quadrupole_coupling_size_MHz": 3.29, "highest_NQR_line_MHz": 0.954}}}, "ground_state": {"method": "r²SCAN", "program": "dft", "energy_above_hull_meV_per_atom": 47, "magnetic_order": "antiferromagnetic"}, "notes_on_the_results": {"notes": ["By Löwdin's projections, Cu1's d orbitals hold 9.35 electrons, and dxy + dx²−y² − (dxz + dyz)/2 − dz² is +0.13, with z along the axis of Vzz; Cu2's d orbitals hold 9.29 electrons, and dxy + dx²−y² − (dxz + dyz)/2 − dz² is −0.50, with z along the axis of Vzz. These counts move charge from anions to cations, so they compare only between sites with like neighbours, and to about 0.03 electron. A positive imbalance makes Vzz more positive, but uneven p orbitals, which aren't counted, often outweigh it.", "The remaining notes are on the crystal's structure and ground state.", "Another structure of this formula, a measured one (COD 1539599) in space group Pna2_1, lies 16 meV per atom below the crystal.", "Without a U, the gap in r²SCAN of a compound with moments on an open d shell can be several times too narrow."]}, "run_times": {"this_property": ["r²SCAN single point with electric field gradients (72 atoms, 40 k-points, spin-polarised): 75 s on 16 vCPUs (AMD EPYC).", "r²SCAN single point (72 atoms, 40 k-points, spin-polarised): 2.9 min on 16 vCPUs (AMD EPYC).", "Together these used 67 vCPU-minutes."]}}